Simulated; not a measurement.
{"formula": "YRuZn2", "space_group": "Pnma", "property": "orbital make-up of the electronic states", "method": {"name": "r²SCAN, with Löwdin's projections of the states", "program": "our DFT code", "known_error": "In our tests on 61 crystals, our DFT code and VASP agreed within 0.05 eV on a centre and 1 point on a share nine times in ten, but another choice of orbitals often changes a share by 10 to 60% of itself, and typically moves a centre by 0.1 eV, or by 0.3 for an early metal's d and 0.7 for a metal's p."}, "notes": ["Our DFT code projects the states on free atoms' orbitals, made orthogonal by Löwdin's method, and our own script averages over energy, so counts and shares are approximate.", "A shell's centre is the mean energy of the middle 80% of its filled states, over all its element's atoms, and its marks are the means around their 10% and 90% points. Its count includes its share of the bonds, so a formally empty shell has one too.", "In our tests against measurement (in arXiv:1505.05245 and arXiv:2007.11150), r²SCAN put the d states of Zn and Cd 1.6 to 3.2 eV too high.", "Energies are from the Fermi level, and states are counted down to −12 eV, or −17 for Y 4d and Zn 3d. A shell may have gaps between its marks, so its centre is a mean and needn't be a level. Weight in a distant band can pull a mark far out, and the centre too.", "Densities of states are of both spins, and are converged to about 5%, except beside narrow peaks and in dips. Those at the Fermi level are averaged over about 0.1 eV, so beside a steep edge they take in its tail.", "The rest of the states lies in shells that aren't named, such as most elements' outer s, or in no orbital, as between the atoms. Most metals' empty p shells aren't projected on, so their neighbours' counts and shares take in part of that weight.", "The d shell of Y is wide enough to take in part of the neighbours' states, so its weight in the filled states and at the Fermi level can be too high."], "values": {"filled_shells": {"Y 4d": {"electrons_per_atom": 2.3, "centre_eV": -2.44, "lower_mark_eV": -5.6, "upper_mark_eV": -0.4}, "Ru 4d": {"electrons_per_atom": 7.9, "centre_eV": -1.92, "lower_mark_eV": -4.1, "upper_mark_eV": -0.8}, "Zn 3d": {"electrons_per_atom": 9.9, "centre_eV": -7.24, "lower_mark_eV": -7.6, "upper_mark_eV": -6.9}}, "states_at_the_fermi_level_per_eV_per_atom": 0.52, "mean_states_per_eV_per_atom_in_ranges_from_the_fermi_level": {"−1.5 to 0 eV": 0.78, "−0.3 to 0 eV": 0.46, "0 to 0.3 eV": 0.47, "0 to 1.5 eV": 0.53}, "shares_at_the_fermi_level_percent": {"Ru 4d": 35, "Y 4d": 31, "Zn 3d": 2, "the rest": 33}, "states_at_the_fermi_level_per_eV_per_atom_of_its_element": {"Y 4d": 0.64, "Ru 4d": 0.73, "Zn 3d": 0.018}}, "structure": {"cell": {"a": 7.416, "b": 7.156, "c": 5.437}, "sites": [["Y", "4c", 0.0457, 0.25, 0.1037], ["Ru", "4c", 0.3738, 0.25, 0.846], ["Zn", "8d", 0.1624, 0.0561, 0.5876]], "relaxed_in": "r²SCAN", "starting_structure": "a calculated one from the Alexandria database"}, "ground_state": {"method": "r²SCAN", "program": "our DFT code", "energy_above_hull_meV_per_atom": 30, "magnetic_order": "none"}, "notes_on_the_results": {"notes": ["Within 1.5 eV of the Fermi level the density of states, per eV and atom and averaged over about 0.1 eV, is highest (1.32) at −1.35 eV. It stays above half of that from −2.88 to −0.63 eV, which reaches beyond those 1.5 eV. Within 1.5 eV of the Fermi level it is lowest (0.42) at +1.15 eV."]}, "run_times": {"this_property": ["Our DFT code, r²SCAN single point with density of states (16 atoms, 175 k-points, 972-point k-mesh for the density of states): 35 s on 16 vCPUs (AMD EPYC)."]}}